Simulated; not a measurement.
{"step": "MoCl2* + H* → MoCl* + HCl*", "face": "Mo₅Si₃(110)", "about": "Part of a network of reactions for the thermal atomic layer deposition of Mo5Si3 on itself. The slab was cut from the crystal at rev-vdW-DF2's lattice (a = 9.661, c = 4.905 Å), and is 6.8 Å thick, with its lowest 39% of atoms held and Si outermost. In rev-vdW-DF2 it had the lowest surface energy of 18 endings of 3 low-index faces that aren't polar, each in its smallest cell, at chemical potentials midway between those of the film's equilibria with its two neighbouring solids. In rev-vdW-DF2's tests of this slab with Cl, CO and an adatom, a finer k-mesh than the energies' moved an energy of adsorption by up to 0.01 eV (0.7%), a wider cell (where the site was the same) by 0.010 eV (0.5%), and more held layers by 0.11 eV (5.8%), where the percentages are of those energies' mean size.", "method": "Plane-wave PAW DFT in our DFT code. rev-vdW-DF2 made the structures and vibrations, from starts that learned potentials proposed, and r²SCAN+rVV10, optB88-vdW and RPBE are single points on those structures. optB88-vdW is close kin to rev-vdW-DF2, so their agreement shows little, and RPBE has no dispersion, so it binds large fragments too weakly. A star marks what is adsorbed. Each fragment is alone in its cell on a clean face, where a film that grows is crowded and rough. Energies are electronic, with no zero-point energy unless they say so. The slab is Mo30Si24, with its lowest 21 atoms held, in a cell of 1.01 nm² by 22.5 Å, with a dipole correction. Its k-mesh is 2×2 shifted for structures and 3×3 for energies, which are extrapolated from a Gaussian smearing of 0.2 eV. Each energy had a search for lower electronic states. rev-vdW-DF2's also tested for a magnet, and the other methods have spin only where it found one. Wavenumbers are with the slab held still, so by the reduced mass the stretch of a bond to one of its atoms is too low, by up to about half where that atom is much the lighter. Reactants and products are each at their lowest found, and apart, from runs that aren't among those timed here. Atoms count as bonded within 1.22 times the sum of their covalent radii plus 0.1 Å, and hollows of different stacking aren't told apart.", "search": "The learned potential PET-MAD began 18 scans and 40 guesses with the bonds half made, and refined the lowest, which it also tried at 24 other places. Another learned potential climbed from 32 copies of the lowest tops. DFT tried 3 of the lowest paths, and a lower one may exist. Moves between sites and conformers are taken to be faster than the step. One calculator jumped between all these structures, which is the likely cause of any warning on its trajectory's energy.", "known_errors": ["Against 15 barriers of small molecules on Ru, Rh, Ir and NiAl, derived from measurements (three are those of functionals that match molecular beams, one of them RPBE), the mean absolute error was 0.41 eV (46% of the mean size) in rev-vdW-DF2, 0.50 (55%) in r²SCAN+rVV10, 0.35 (39%) in optB88-vdW and 0.16 (18%) in RPBE. On average rev-vdW-DF2 put the 7 from the gas 0.56 eV (77%) too low, the 5 splittings on the surface 0.29 eV (31%) too low and the 3 recombinations 0.28 eV (22%) too high. In rev-vdW-DF2, 29 differences between them of over 0.2 eV (0.87 on average) were 58% off, and 86% had the right sign. So rev-vdW-DF2 missed our pass mark (0.2 eV and 25%, with differences under 50% off and 85% right in sign). RPBE met it. Trends between faces are barely tested. No measured case had a halogen, a precursor or a large ligand, or was on Mo or a silicide.", "In all 26 whole reactions that were checked against tabulated enthalpies (of metal halides, carbonyls and RuO₄), all four methods put the way from the gaseous precursor to the film too far uphill, by a mean 1.6 to 1.9 eV a molecule (47% to 57% of the mean size). Their spread doesn't show this error, and how it's shared among the steps is unknown.", "A random 162 steps were searched again on PET-MAD alone, about three times as hard and from another seed. In rev-vdW-DF2 its top was over 0.1 eV lower (about 14% of a typical barrier) in 24, and that much higher in 11. Only 10 of the lower ones were converged saddles that lead to the products, and those were at most 0.5 eV lower.", "As a test of the program alone, VASP made r²SCAN+rVV10 single points on the same structures for 1099 steps of smaller fragments without spin. Its barriers differed from our DFT code's by a mean 0.004 eV (0.6% of their mean size), and by at most 0.03."], "outcome": "On the lowest proposed path DFT couldn't converge this step's saddle, so the barrier is only an estimate, which may be too high or too low. The top is no stationary point: DFT relaxed it with its reacting coordinates held where PET-MAD's path was highest, and with springs on any other bond within the adsorbate that was about to part. ", "reaction_energy_eV": {"rev-vdW-DF2": 2.17, "r²SCAN+rVV10": 2.36, "optB88-vdW": 2.11, "RPBE": 1.47, "range": "0.89 eV, 44% of their mean size (0.25 eV without RPBE)", "signs": "agree"}, "in_rev-vdW-DF2": {"apart": {"MoCl2*": "Mo to 3 Mo and 3 Si; Cl to 2 Mo (×2)", "H*": "H to 2 Mo", "MoCl*": "Mo to 3 Mo and 3 Si", "HCl*": "no bond to the slab"}, "at_the_top": {"bonds_to_the_slab_Å": {"Mo1–Si(s)": [2.41, 2.41, 2.48], "Mo1–Mo(s)": [2.85, 3.03, 3.23]}, "own_bonds_Å": {"Mo1–Cl3": 2.25, "Cl2–H4": 1.31}, "bader_charge_e": -0.08, "bader_charges_e": {"Mo1": 0.52, "Cl2": -0.33, "Cl3": -0.49, "H4": 0.23}, "work_function_eV": {"clean": 4.92, "with_it": 5.52}, "d_band_centre_of_the_bonded_atoms_when_clean_eV": -0.35, "largest_move_of_a_slab_atom_Å": 0.14}}, "run_times": ["a search for a fragment's poses with the learned potential PET-MAD (57 atoms): 472 s on 16 vCPUs (Intel Xeon).", "a search for a step's saddles with the learned potential PET-MAD (58 atoms): 1,780 s on 16 vCPUs (Intel Xeon).", "rev-vdW-DF2 search for a saddle and its ends in our DFT code, with the learned potential PET-MAD choosing the steps (58 atoms): 2,542 s on 16 vCPUs (AMD EPYC).", "rev-vdW-DF2 relaxation of a slab in our DFT code (54 atoms): 20 s on 16 vCPUs (AMD EPYC).", "rev-vdW-DF2 single point on a slab in our DFT code, with a search for lower electronic states, 3 runs (54 to 58 atoms): 14 to 267 s each on 16 vCPUs (AMD EPYC, Intel Xeon).", "r²SCAN+rVV10 single point on a slab in our DFT code, with a search for lower electronic states, 2 runs (54 to 58 atoms): 105 to 153 s each on 16 vCPUs (Intel Xeon).", "optB88-vdW single point on a slab in our DFT code, with a search for lower electronic states, 2 runs (54 to 58 atoms): 19 to 51 s each on 16 vCPUs (AMD EPYC).", "RPBE single point on a slab in our DFT code, with a search for lower electronic states, 2 runs (54 to 58 atoms): 16 to 74 s each on 16 vCPUs (AMD EPYC, Intel Xeon).", "searches for saddles and their ends with a learned potential, and not DFT (58 atoms): 38 s on one shared H100.", "rev-vdW-DF2 force constants of an adsorbate by finite differences in our DFT code (58 atoms): 388 s on 16 vCPUs (Intel Xeon)."]}